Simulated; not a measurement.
{"formula": "Er4YAl15", "space_group": "R-3m", "property": "Raman spectrum", "method": {"name": "harmonic modes at Γ, from force constants by perturbation theory in r²SCAN", "program": "Our DFT code, with our own scripts for the modes and their symmetries", "known_error": "In our tests on 8 metals, half of 23 measured Raman lines were met within 2.1%, but three were 13 to 15% off."}, "notes": ["The lines' areas aren't calculated.", "The k-points can move a metal's low modes far: in our tests a denser mesh raised one by half in one metal, and made a large imaginary one real in another.", "Our tests of these vibrations against measurement had no crystal with a partly filled 4f shell in the core.", "The remaining notes are on the crystal's structure and ground state.", "Er is calculated as trivalent, with its 4f electrons held in the core, so their moment and levels are left out. Its PAW file is pslibrary's, regenerated with an added f projector that was set by agreement with VASP."], "caution": "Some of these results are doubtful; see the notes after them.", "values": {"lines_allowed_by_symmetry": 14, "strongest_line_cm-1": null, "strongest_line_percent_of_area": null, "strongest_line_efficiency_1e-9_per_cm_per_sr": null, "total_efficiency_1e-9_per_cm_per_sr": null, "lines": [{"frequency_cm-1": 88, "symmetry": "Eg", "kinetic_energy_and_motion": "Er 78%, Al 22%"}, {"frequency_cm-1": 108, "symmetry": "Eg", "kinetic_energy_and_motion": "Er 89%"}, {"frequency_cm-1": 111, "symmetry": "A1g", "kinetic_energy_and_motion": "Er 92%"}, {"frequency_cm-1": 138, "symmetry": "A1g", "kinetic_energy_and_motion": "Er 93%"}, {"frequency_cm-1": 141, "symmetry": "Eg", "kinetic_energy_and_motion": "Al 95%"}, {"frequency_cm-1": 199, "symmetry": "A1g", "kinetic_energy_and_motion": "Al 97%"}, {"frequency_cm-1": 211, "symmetry": "Eg", "kinetic_energy_and_motion": "Al 88%"}, {"frequency_cm-1": 236, "symmetry": "A1g", "kinetic_energy_and_motion": "Al 96%"}, {"frequency_cm-1": 239, "symmetry": "Eg", "kinetic_energy_and_motion": "Al 100%"}, {"frequency_cm-1": 263, "symmetry": "Eg", "kinetic_energy_and_motion": "Al 99%"}, {"frequency_cm-1": 281, "symmetry": "Eg", "kinetic_energy_and_motion": "Al 91%"}, {"frequency_cm-1": 288, "symmetry": "A1g", "kinetic_energy_and_motion": "Al 93%"}, {"frequency_cm-1": 304, "symmetry": "Eg", "kinetic_energy_and_motion": "Al 94%"}, {"frequency_cm-1": 308, "symmetry": "A1g", "kinetic_energy_and_motion": "Al 98%"}], "optical_modes_by_where_symmetry_allows_them": {"Raman": "6A1g + 8Eg", "infrared": "8A2u + 11Eu", "neither Raman nor infrared": "3A1u + 2A2g"}}, "structure": {"cell": {"a": 6.048, "c": 35.625}, "sites": [["Er", "6c", 0, 0, 0.1311], ["Er", "6c", 0, 0, 0.4001], ["Y", "3a", 0, 0, 0], ["Al", "9e", 0.5, 0, 0], ["Al", "18h", 0.1492, 0.8508, 0.7332], ["Al", "18h", 0.1639, 0.8361, 0.1998]], "relaxed_in": "r²SCAN", "starting_structure": "a calculated one from the Materials Project"}, "ground_state": {"method": "r²SCAN", "program": "our DFT code", "energy_above_hull_meV_per_atom": 3, "magnetic_order_without_4f_moments": "none"}, "notes_on_the_results": {"notes": ["In r²SCAN the crystal has no gap, so any laser would be in resonance.", "A separate calculation of its harmonic spectrum, by frozen waves, found no imaginary mode at its own wavevectors."]}, "run_times": {"this_property": ["Our DFT code, r²SCAN DFPT Γ-point phonons with their ground state (20 atoms, 256 k-points): 57 min on 16 vCPUs (Intel Xeon)."]}}